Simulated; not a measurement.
{"fragment": "SiCl3", "formula": "SiCl3", "face": "Cu(111)", "about": "Part of a network of reactions for the thermal atomic layer deposition of Cu on itself. The slab was cut from the crystal at rev-vdW-DF2's lattice (a = 3.608 Å), and is 6.2 Å thick, with its lowest 50% of atoms held. In rev-vdW-DF2's tests of this slab with Cl, CO and an adatom, a finer k-mesh than the energies' moved an energy of adsorption by up to 0.02 eV (1.4%), a wider cell (where the site was the same) by 0.03 eV (2.2%), and more held layers by 0.04 eV (3.0%), where the percentages are of those energies' mean size.", "method": "Plane-wave PAW DFT. rev-vdW-DF2 made the structures and vibrations, from starts that learned potentials proposed, and r²SCAN+rVV10, optB88-vdW and RPBE are single points on those structures. optB88-vdW is close kin to rev-vdW-DF2, so their agreement shows little, and RPBE has no dispersion, so it binds large fragments too weakly. A star marks what is adsorbed. Each fragment is alone in its cell on a clean face, where a film that grows is crowded and rough. Energies are electronic, with no zero-point energy unless they say so. The slab is Cu64, with its lowest 32 atoms held, in a cell of 0.90 nm² by 22.5 Å, with a dipole correction. Its k-mesh is 2×2 shifted for structures and 4×4 shifted for energies, which are extrapolated from a Gaussian smearing of 0.2 eV. Each energy had a search for lower electronic states. rev-vdW-DF2's also tested for a magnet, and the other methods have spin only where it found one. Free molecules and solids were relaxed in rev-vdW-DF2 too, in cells and meshes of their own, and each method has one cutoff for them and the slab. Atoms count as bonded within 1.22 times the sum of their covalent radii plus 0.1 Å, and hollows of different stacking aren't told apart. Wavenumbers are with the slab held still, so by the reduced mass the stretch of a bond to one of its atoms is too low, by up to about half where that atom is much the lighter.", "search": "The learned potential PET-MAD relaxed 112 starts, which were made by docking it at random sites. It then tried 64 changes to the lowest. Another learned potential relaxed 144 more starts. DFT relaxed 5 of the proposed structures.", "known_errors": ["Against 9 binding energies of H, O and small molecules on Ru, Rh and Ir, derived from measurements, the mean absolute error was 0.33 eV (29% of the mean size) in rev-vdW-DF2, 0.49 (43%) in r²SCAN+rVV10, 0.33 (29%) in optB88-vdW and 0.29 (25%) in RPBE. In rev-vdW-DF2, all of them were too strong. RPBE's error is mostly that of NH₃ and two alkanes, which it binds too weakly or not at all. In rev-vdW-DF2, 7 differences between them of over 0.2 eV (0.61 on average) were 25% off, and 100% had the right sign. So rev-vdW-DF2 missed our pass mark (0.2 eV and 25%, with differences under 50% off and 85% right in sign). Trends between faces are barely tested. No measured case had a halogen, a precursor or a large ligand, or was on Mo or a compound.", "A random 75 early fragments were searched again, about three times as hard and from another seed. In rev-vdW-DF2 that found a state over 0.1 eV lower (3% of a mean formation energy) in 6 of them, by at most 0.8 eV. The larger ones among them had had about 50 to 65 starts on PET-MAD, where later ones have 112."], "first_starts_that_became_something_else_on_PET-MAD": {"SiCl2* + Cl*": 4, "3 Cl* + Si*": 3}, "formation_energy_eV": {"reaction": "3 HCl(g) + SiH4(g) → SiCl3* + 3.5 H2(g)", "rev-vdW-DF2": -3.12, "r²SCAN+rVV10": -3.46, "optB88-vdW": -3.25, "RPBE": -1.96, "range": "1.50 eV, 51% of their mean size (0.34 eV without RPBE)", "signs": "agree"}, "in_rev-vdW-DF2": {"bonded": "Si to 1 Cu; Cl to 1 Cu", "bonds_to_the_slab_Å": {"Si2–Cu(s)": [2.25], "Cl4–Cu(s)": [2.64]}, "own_bonds_Å": {"Cl1–Si2": 2.09, "Si2–Cl3": 2.1, "Si2–Cl4": 2.15}, "bader_charge_e": -0.2, "bader_charges_e": {"Cl1": -0.72, "Si2": 1.94, "Cl3": -0.72, "Cl4": -0.69}, "work_function_eV": {"clean": 5.02, "with_it": 5.41}, "d_band_centre_of_the_bonded_atoms_when_clean_eV": -2.44, "largest_move_of_a_slab_atom_Å": 0.07, "wavenumbers_cm-1": "7 22 23 61 63 117 152 160 253 414 477 487", "poses_and_their_eV_above_it_on_the_structures_mesh": [["Si to 1 Cu; Cl to 1 Cu", 0.0], ["Cl to 1 Cu; Si to 1 Cu", 0.0], ["Si to 1 Cu", 0.0]], "structure_Å": "Cl1 0.00 0.00 3.28; Si2 -1.05 1.46 2.20; Cl3 -2.86 1.68 3.23; Cl4 0.01 3.27 2.70; Cu(s) -1.18 1.15 -0.02; Cu(s) 0.12 3.40 0.07"}, "run_times": ["a search for a fragment's poses with the learned potential PET-MAD (68 atoms): 460 s on 16 vCPUs (AMD EPYC).", "relaxations with a learned potential, and not DFT (68 atoms): 12 s on one shared H100.", "rev-vdW-DF2 relaxation of a slab, 6 runs (64 to 68 atoms): 33 to 438 s each on 16 vCPUs (AMD EPYC, Intel Xeon).", "rev-vdW-DF2 single point on a slab, with a search for lower electronic states, 4 runs (64 to 68 atoms): 61 to 531 s each on 16 vCPUs (AMD EPYC, Intel Xeon).", "r²SCAN+rVV10 single point on a slab, with a search for lower electronic states, 2 runs (64 to 68 atoms): 156 to 286 s each on 16 vCPUs (AMD EPYC).", "optB88-vdW single point on a slab, with a search for lower electronic states, 2 runs (64 to 68 atoms): 51 to 55 s each on 16 vCPUs (AMD EPYC).", "RPBE single point on a slab, with a search for lower electronic states, 2 runs (64 to 68 atoms): 42 to 122 s each on 16 vCPUs (AMD EPYC).", "rev-vdW-DF2 force constants of an adsorbate by finite differences in the DFT code (68 atoms): 380 s on 16 vCPUs (Intel Xeon)."]}